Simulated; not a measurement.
{"formula": "KTcBr5", "space_group": "P-1", "property": "relaxed structure and formation energy", "method": {"name": "r²SCAN+rVV10", "program": "dft"}, "notes": ["The hull is built from a list of measured and predicted phases of these elements, in the same method. Most of those were relaxed by a learned potential and then loosely by DFT, which in a few left the potential's cell as it was.", "In our tests the cohesive energies of 22 transition metals missed by 0.4 eV per atom on average, and a compound carries its elements' errors in proportion.", "The density takes Tc's mass number as 98.", "A label such as Tc1 counts that element's sites, in the structure's order.", "The formation energy is relative to bcc K, hcp Tc and solid Br₂.", "Our list of phases has no other structure of this formula, so none was compared.", "Technetium has no stable isotope, so this crystal is radioactive.", "Its gap is called direct or indirect in the zone of the magnetic cell, which is twice as large as the crystal's primitive cell and folds its bands.", "Without a U, the gap in r²SCAN+rVV10 of a compound with moments on an open d shell can be several times too narrow.", "r²SCAN+rVV10 can choose the wrong magnetic order, or give one to a crystal that really has none."], "structure": {"cell": {"a": 6.958, "b": 7.244, "c": 9.367, "alpha": 77.09, "beta": 69.25, "gamma": 72.39}, "sites": [["K", "2i", 0.155, 0.5396, 0.7277], ["Tc", "1a", 0, 0, 0], ["Tc", "1f", 0.5, 0, 0.5], ["Br", "2i", 0.1297, 0.0383, 0.7026], ["Br", "2i", 0.2448, 0.1779, 0.0144], ["Br", "2i", 0.2613, 0.6825, 0.0253], ["Br", "2i", 0.3355, 0.3075, 0.3585], ["Br", "2i", 0.3817, 0.8011, 0.3773]], "relaxed_in": "r²SCAN+rVV10", "before_relaxation": {"source": "a calculated one from the Alexandria database", "space_group": "C2/c", "cell": {"a": 14.732, "b": 7.838, "c": 9.853, "beta": 110.87}, "sites": [["K", "4e", 0, 0.4679, 0.25], ["Tc", "4a", 0, 0, 0], ["Br", "4e", 0, 0.8902, 0.25], ["Br", "8f", 0.1283, 0.2202, 0.5243], ["Br", "8f", 0.1302, 0.2171, 0.1137]]}}, "values": {"formation_energy_eV_per_atom": -0.966, "energy_above_hull_meV_per_atom": 54, "cohesive_energy_eV_per_atom": 3.11, "band_gap_eV": 1.06, "gap_is_direct": false, "least_direct_gap_eV": 1.1, "density_g_per_cm3": 4.27, "volume_Å3_per_atom": 29.8, "magnetic_order": "antiferromagnetic", "kind_of_order_is_decided_in_this_method": true, "net_moment_μB_per_formula_unit": 0.0, "dimensions_of_bonding": 3, "is_polar": false, "nearest_neighbours_Å": {"Tc–Br": 2.48, "K–Br": 3.39}, "neighbours": {"K": "11 Br at 3.39 to 3.82 Å", "Tc1 and Tc2": "6 Br at 2.48 to 2.58 Å [TcBr₆ octahedron, angles 85 to 95°]", "Br1": "2 Tc at 2.58 Å (133° apart) and 2 K at 3.52 and 3.75 Å", "Br2, Br3 and Br5": "1 Tc at 2.48 to 2.49 Å and 2 K at 3.39 to 3.57 Å", "Br4": "1 Tc at 2.50 Å and 3 K (1 at 3.58, 1 at 3.79 and 1 at 3.82 Å)"}, "lowest_mixture_of_other_formulas": [{"formula": "K2TcBr6", "space_group": "P2_1/c", "share_of_atoms": 0.643, "formation_energy_eV_per_atom": -1.272, "structure_is_by_analogy": true}, {"formula": "TcBr4", "space_group": "Pbca", "share_of_atoms": 0.357, "formation_energy_eV_per_atom": -0.566, "structure_is_from": "the Materials Project"}], "energy_above_that_mixture_meV_per_atom": 54}, "notes_on_the_results": {"notes": ["DFT reaches this structure both by itself and after a learned potential has taken the relaxation's first steps. No distortion of lower symmetry was looked for, except any that an order of spins or orbitals brings, so the crystal may be unstable against one.", "The crystal's relaxation began in space group C2/c with 14 atoms in the primitive cell, and didn't keep that symmetry.", "Through its 6 Br, each Tc shares corners with 2 Tc (Tc–Br–Tc 133°). That count leaves out K."], "on_the_method": {"known_error": "On compounds with a large volume per atom in our tests, it missed measured formation enthalpies by 0.06 eV per atom and volumes by 1.7% on average. Its competing phases and elements may have used any of our builds. Put on one zero, their energies agreed within 0.13 meV per atom in nine of ten, but about one magnetic run in fifty ended in another state."}}, "run_times": {"relaxation_and_ground_state": ["The learned potential PET-MAD, first guess at the structure, which DFT may not use (14 atoms): 18 s on 4 vCPUs (Intel Xeon).", "r²SCAN+rVV10 single point, 32 runs (spin-polarised): from 4 s (14 atoms, 36 k-points, light settings) to 59 s (28 atoms, 60 k-points) on 16 vCPUs, summing to 9.3 min.", "r²SCAN+rVV10 single point (14 atoms, 30 k-points, light settings): 20 s on 4 vCPUs (Intel Xeon).", "r²SCAN+rVV10 relaxation, 9 runs (spin-polarised): from 13 s (28 atoms, 30 k-points, 2 steps) to 9.3 min (28 atoms, 60 k-points, 16 steps) on 16 vCPUs, summing to 15 min.", "r²SCAN+rVV10 single point with band energies, 2 runs (28 atoms, 60 k-points, spin-polarised): 98 s (bands at 73 k-points) and 2.0 min (bands at 95 k-points) on 16 vCPUs (Intel Xeon).", "Together these used 7.4 vCPU-hours."]}}